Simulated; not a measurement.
{"formula": "C18H10Cl2N2O", "space_group": "P-1", "property": "refractive index and optical absorption", "method": {"name": "r²SCAN+rVV10 by independent particles, moved to HSE06's gap, without excitons, local fields, phonons or spin–orbit coupling", "program": "dft", "known_error": "In our tests on three crystals of molecules or rare-gas atoms the refractive index was 6 to 9% too high, partly because their relaxed cells are denser than the measured ones."}, "notes": ["Local fields, which are strong in a molecule or a molecular ion, would lower the index most along its bonds, and can halve the birefringence, though they hardly changed a carbonate's.", "The onsets rest on HSE06's gap, which is too narrow in such crystals, and leave out excitons, which lower a real edge and so take back much of that error, or reverse it. In our two tests, that gap lay 0.3 and 0.4 eV above the measured edge of absorption.", "Coordinates of k are in the reciprocal axes of the conventional cell.", "The remaining notes are on the crystal's structure and ground state.", "In a crystal of molecules, the gap in r²SCAN+rVV10 was typically 35 to 45% narrower than by G₀W₀ in our tests."], "caution": "The crystal's structure or ground state is in some doubt; see the notes after the results.", "values": {"refractive_index_at_long_wavelengths": 1.81, "electronic_permittivity": 3.27, "refractive_index_at_589_nm": 1.86, "refractive_index_at_589_nm_by_polarisation": {"at 38° from b": 1.7, "at 25° from c": 1.94, "at 33° from a": 1.94}, "birefringence_at_long_wavelengths": 0.225, "birefringence_at_589_nm": 0.244, "abbe_number": 20, "onset_of_direct_absorption_at_1_per_μm_eV": 3.93, "onset_above_band_gap_eV": 0.04, "onset_of_direct_absorption_at_10_per_μm_eV": 4.14, "direct_absorption_at_589_nm_per_μm": 0, "efficiency_of_an_ideal_solar_cell_0.5_μm_thick_by_direct_absorption_percent": 0.1}, "structure": {"cell": {"a": 6.376, "b": 10.223, "c": 12.476, "alpha": 94.28, "beta": 101.48, "gamma": 109.09}, "sites": [["C", "2i", -0.0357, 0.0221, 0.1178], ["C", "2i", 0.0088, 0.8102, 0.3495], ["C", "2i", 0.0051, 0.2486, 0.4641], ["C", "2i", 0.0906, 0.2346, 0.8607], ["C", "2i", 0.1097, 0.16, 0.7576], ["C", "2i", 0.0464, 0.9242, 0.1726], ["C", "2i", 0.0939, 0.1931, 0.5545], ["C", "2i", 0.0965, 0.2565, 0.3722], ["C", "2i", 0.2341, 0.3917, 0.0359], ["C", "2i", 0.2667, 0.2917, 0.9651], ["C", "2i", 0.274, 0.1446, 0.551], ["C", "2i", 0.2763, 0.2083, 0.3693], ["C", "2i", 0.2903, 0.963, 0.2031], ["C", "2i", 0.3633, 0.1513, 0.4579], ["C", "2i", 0.3827, 0.4485, 0.1384], ["C", "2i", 0.4529, 0.2488, 0.9984], ["C", "2i", 0.3987, 0.6956, 0.8986], ["C", "2i", 0.4327, 0.5961, 0.8284], ["H", "2i", 0.0261, 0.7084, 0.1571], ["H", "2i", 0.0302, 0.3013, 0.3031], ["H", "2i", 0.1333, 0.7133, 0.5315], ["H", "2i", 0.0882, 0.4241, 0.0115], ["H", "2i", 0.2607, 0.1323, 0.7615], ["H", "2i", 0.3454, 0.1006, 0.6193], ["H", "2i", 0.2569, 0.731, 0.8724], ["H", "2i", 0.3504, 0.2166, 0.298], ["H", "2i", 0.4841, 0.1712, 0.9458], ["H", "2i", 0.5024, 0.1134, 0.4552], ["O", "2i", 0.1847, 0.7855, 0.3525], ["N", "2i", 0.1086, 0.9013, 0.9263], ["N", "2i", 0.4868, -0.0044, 0.221], ["Cl", "2i", 0.246, 0.5286, 0.7008], ["Cl", "2i", 0.3355, 0.5724, 0.2228]], "relaxed_in": "r²SCAN+rVV10", "starting_structure": "a measured one from the Crystallography Open Database"}, "ground_state": {"method": "r²SCAN+rVV10", "program": "dft", "energy_above_hull_meV_per_atom": 393, "magnetic_order": "none"}, "notes_on_the_results": {"notes": ["Every transition is moved up by 0.81 eV, which makes the least direct gap 3.88 eV, as in HSE06. That is also its band gap.", "The transition across r²SCAN+rVV10's least direct gap, at the zone-boundary point k = (0, 0.5, 0), is forbidden or nearly so: its Kane energy 2|p|²/m is under 0.01 eV. The first transition at that point whose mean Kane energy is 1 eV or more lies 0.75 eV higher.", "Some polarisation reaches 1 per μm at 3.90 eV, and at 4.12 eV all of them do, a spread of 0.22 eV. The first polarisation lies at 34° from c and the last at 8° from b, 83° apart.", "Up to 11 eV, the mean ε₂, smoothed by 0.1 eV, has 5 peaks, of which the lowest in energy and the most prominent are 3.7 at 4.6 eV, 3.5 at 5.5 eV, 3.4 at 6.3 eV and 2.3 at 8.4 eV.", "The remaining notes are on the crystal's structure and ground state.", "The crystal's relaxation moved far from the starting structure.", "Its volume ends 7% smaller and its cell's a ends 6% shorter than in the measured structure from which it began. The calculation leaves out thermal and zero-point expansion."]}, "run_times": {"this_property": ["HSE06 single point with band energies (66 atoms, 8 k-points, bands at 5 k-points): 19 s on 32 vCPUs (AMD EPYC).", "r²SCAN+rVV10 single point with independent-particle optics (66 atoms, 24 k-points, 12-point k-mesh for the optics, 283 bands, k·p interpolation between the k-points): 39 s on 16 vCPUs (AMD EPYC).", "r²SCAN+rVV10 single point with independent-particle optics (66 atoms, 24 k-points, 1 k-point for the optics, 96 empty bands): 59 s on 16 vCPUs (Intel Xeon).", "Together these used 36 vCPU-minutes."]}}